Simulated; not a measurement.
{"material": "amorphous SiO₂/largely crystalline HfO₂ with an oxide layer of 75% Ba and 25% Pb", "family": "dipole layers between amorphous silica and largely crystalline hafnia", "design": {"dopant": "Pb", "codopant": "Ba", "share": 75}, "added_cations_1e14_per_cm2": {"Ba": 5.44, "Pb": 1.81}, "method": "Learned potentials made this structure. NEP89 quenched the two films, and PET-MAD relaxed them, and then, with every mass set to 25 u, melted the middle of the stack at 5000 K, held it at 3200 K for 4.5 ps, cooled it to 1400 K in 9 ps and then to 100 K, and relaxed it. r²SCAN at 500 eV (PAW, Γ point, dipole correction) then relaxed it for up to 12 steps, towards 0.12 eV/Å. Atoms tagged 0 stayed where the potentials put them, and those tagged 2 moved as one body. The undoped stacks' and crystalline oxides' values were calculated beforehand in the DFT code, with the same PAW files. A threshold shift is the vacuum step of a blank, which is the same stack with a layer of HfO₂, less this stack's.", "check_against_measurements": "This method missed its check: for six elements, differences between mean shifts were 0.32 V off, where 0.25 was allowed and predicting no change gives 0.44. That supports a large change's direction, and not its size. The other quantities are unchecked. No measured shift was compared for Ba. No measured shift was compared for Pb.", "limits": "There is no silicon channel, gate metal or fixed charge, and the layer was put at the interface by hand. The potentials have no explicit long-range electrostatics. PET-MAD's energies favour large dipoles more than r²SCAN's do, so it probably exaggerates differences between layers. The slab's free faces can set its gap. The melt's height is fixed by an assumed volume for each oxide, which the added thickness mostly repeats.", "note": "This is one small glass. Its step scatters from glass to glass by 0.6 to 1.2 V, depending on the layer, so only the mean of many is a prediction. A state's shares are as the DFT code divides it among the atoms, and another division would give other shares.", "zero_of_the_shifts": "The blank only adds HfO₂ to HfO₂, which should shift nothing, yet its vacuum step lies 0.26 ± 0.05 V from that of the stack with no layer, for an unknown cause. So the zero of these shifts is unsure by about that much, and those from the blank were mostly more negative than the measured ones.", "threshold_shift_of_all_cells_V": {"mean": -1.368, "standard_error": 0.085, "cells": 128, "mean_from_the_stack_with_no_layer": -1.103}, "r2SCAN": {"vacuum_step_hafnia_less_silica_eV": -0.48, "slab_gap_eV": 3.914, "highest_filled_state_shares": {"O": 0.81, "Si": 0.01, "Hf": 0.03, "Ba": 0.01, "Pb": 0.14}, "lowest_empty_state_shares": {"O": 0.54, "Si": 0.15, "Hf": 0.09, "Ba": 0.05, "Pb": 0.16}, "threshold_shift_V": -0.287, "largest_force_left_eV_per_angstrom": 0.038, "dopants": {"Ba": {"effective_coordination_number": 6.07, "oxygen_bond_angstrom": 2.754, "share_of_its_oxygens_on_Si": 0.41, "share_of_its_oxygens_on_Hf": 0.62}, "Pb": {"effective_coordination_number": 4.28, "oxygen_bond_angstrom": 2.471, "share_of_its_oxygens_on_Si": 0.56, "share_of_its_oxygens_on_Hf": 0.44}}, "Si_O_Si_bridges": 43, "oxygens_on_one_Si": 10, "O_O_bonds": 0}, "structure_from_the_learned_potentials": {"cell_angstrom": [10.5, 10.5, 30.0], "elements": "O Si Si O O Si Si O O Si O O O O O O Si Si O O O O O Si O O O O O Si O O Si Si Si O O O O O Si O Si O O Si O Si O O O O O O Si Si Si O Si O Si O O O O O Si Si Si O O O O O Hf O O O O O Hf O Hf O Hf O O O O Hf O O O O O Hf O Hf Hf O Hf O O Hf Hf O O O O Hf O O Hf O O Hf Hf O Hf Hf O Hf Hf O O O Hf O O O O Hf O Hf O O Hf Hf O O O O O O O O Ba O Ba O O O O O Ba Ba Pb Ba Pb Ba", "tags": "1000100101101101111100110000111110100111001011001001100111001011001001112222122121212212112222211222212112121122122112121111112121122112221111111111111111111111", "positions_angstrom": [[8.216, 4.826, 11.783], [0.858, 0.258, 6.742], [0.683, 7.931, 6.394], [0.767, 7.976, 8.025], [10.056, 3.067, 12.582], [5.648, 7.048, 6.649], [1.409, 3.101, 6.808], [0.305, 4.012, 14.983], [6.904, 7.275, 5.597], [2.008, 1.374, 12.094], [0.602, 8.167, 12.988], [8.52, 2.298, 8.27], [3.539, 3.222, 10.177], [5.289, 3.184, 12.228], [2.857, 6.079, 8.114], [1.083, 0.079, 12.504], [3.81, 7.0, 16.256], [4.669, 2.372, 11.027], [10.488, 9.305, 10.419], [2.439, 8.598, 9.591], [10.346, 3.455, 6.549], [1.143, 9.414, 5.86], [1.916, 2.513, 13.275], [10.484, 9.328, 12.085], [4.306, 6.373, 5.993], [8.108, 4.556, 7.048], [7.948, 8.412, 7.681], [8.141, 2.042, 5.797], [8.907, 9.6, 12.447], [7.356, 2.469, 9.573], [10.119, 6.462, 11.12], [2.378, 6.425, 10.839], [6.055, 8.095, 10.729], [8.178, 8.204, 6.061], [7.506, 8.999, 13.206], [1.36, 10.481, 8.265], [1.685, 6.778, 5.867], [1.377, 1.843, 10.698], [6.434, 9.285, 9.691], [3.893, 8.235, 17.453], [8.206, 0.493, 6.35], [6.148, 6.028, 7.797], [8.48, 3.264, 12.283], [6.993, 0.261, 7.445], [1.226, 5.127, 12.827], [1.032, 5.654, 11.3], [1.627, 2.932, 8.394], [8.802, 3.104, 6.873], [8.184, 2.335, 10.968], [5.395, 8.51, 7.378], [6.852, 3.969, 9.299], [7.699, 3.084, 13.681], [4.676, 7.35, 10.183], [9.749, 0.4, 6.865], [2.838, 5.842, 6.52], [1.94, 3.132, 9.912], [8.58, 6.059, 10.792], [7.283, 7.04, 10.963], [6.639, 9.308, 8.114], [1.596, 1.596, 6.174], [0.751, 3.68, 13.504], [2.412, 4.269, 6.235], [7.816, 7.588, 13.886], [5.86, 1.778, 9.974], [9.667, 7.594, 5.871], [8.064, 9.692, 5.356], [3.11, 7.114, 9.545], [0.899, 9.18, 9.116], [7.376, 5.182, 8.366], [8.574, 5.865, 9.191], [4.429, 0.65, 16.756], [1.0, 4.369, 10.34], [4.643, 6.529, 22.833], [4.312, 8.278, 24.644], [3.164, 10.028, 24.218], [7.121, 4.779, 24.598], [9.721, 8.308, 16.845], [9.566, 8.281, 24.641], [7.164, 10.032, 22.638], [7.304, 5.356, 16.169], [0.5, 1.279, 23.112], [5.99, 9.89, 18.875], [5.757, 4.778, 23.119], [0.73, 0.741, 17.602], [3.167, 3.028, 24.216], [1.869, 4.784, 24.594], [9.046, 9.763, 19.519], [7.17, 6.523, 22.636], [7.716, 0.851, 16.955], [10.175, 8.219, 18.74], [4.64, 3.029, 22.825], [4.638, 10.031, 22.833], [9.891, 6.532, 22.828], [1.868, 1.279, 24.584], [9.565, 4.784, 24.644], [2.06, 9.947, 20.506], [6.245, 8.202, 20.895], [8.42, 6.529, 24.221], [5.755, 1.281, 23.123], [9.563, 1.274, 24.64], [8.418, 3.03, 24.226], [1.57, 9.039, 18.717], [1.915, 3.033, 22.632], [4.688, 7.89, 19.345], [6.046, 4.726, 17.575], [7.17, 3.029, 22.64], [8.541, 4.677, 21.114], [9.891, 3.033, 22.836], [8.098, 1.56, 19.752], [10.056, 1.247, 19.136], [9.884, 10.029, 22.823], [7.124, 8.278, 24.59], [9.835, 4.94, 19.589], [1.915, 10.026, 22.631], [1.919, 6.528, 22.631], [7.063, 3.168, 20.478], [7.206, 6.265, 20.504], [4.309, 1.283, 24.644], [5.997, 1.322, 17.753], [3.167, 6.528, 24.219], [0.886, 4.922, 20.963], [7.19, 10.208, 20.424], [1.928, 6.679, 20.507], [3.365, 8.433, 20.776], [7.721, 4.456, 18.868], [3.122, 0.612, 19.328], [0.505, 4.783, 23.117], [5.587, 2.992, 18.957], [1.871, 8.281, 24.588], [6.147, 6.625, 18.749], [3.617, 6.175, 19.661], [8.418, 10.028, 24.22], [7.121, 1.283, 24.599], [2.644, 10.269, 17.326], [8.839, 6.895, 19.574], [4.311, 4.774, 24.639], [0.504, 8.282, 23.113], [5.753, 8.28, 23.12], [0.676, 8.295, 20.971], [4.363, 5.598, 16.869], [5.841, 4.768, 21.027], [6.007, 1.296, 21.056], [2.34, 6.963, 15.583], [10.311, 3.186, 18.835], [4.846, 7.464, 15.086], [6.073, 2.992, 16.431], [7.037, 8.404, 16.443], [2.091, 9.987, 15.496], [5.485, 1.572, 14.272], [6.084, 8.817, 12.198], [0.704, 6.376, 18.869], [7.096, 10.108, 14.278], [3.643, 1.14, 11.809], [0.657, 1.036, 20.798], [3.172, 3.133, 20.237], [10.072, 0.086, 15.399], [8.485, 3.333, 15.986], [3.089, 8.662, 13.552], [0.184, 6.641, 15.114], [6.246, 5.544, 13.758]]}, "structure_after_r2SCAN": {"cell_angstrom": [10.5, 10.5, 30.0], "elements": "O Si Si O O Si Si O O Si O O O O O O Si Si O O O O O Si O O O O O Si O O Si Si Si O O O O O Si O Si O O Si O Si O O O O O O Si Si Si O Si O Si O O O O O Si Si Si O O O O O Hf O O O O O Hf O Hf O Hf O O O O Hf O O O O O Hf O Hf Hf O Hf O O Hf Hf O O O O Hf O O Hf O O Hf Hf O Hf Hf O Hf Hf O O O Hf O O O O Hf O Hf O O Hf Hf O O O O O O O O Ba O Ba O O O O O Ba Ba Pb Ba Pb Ba", "tags": "1000100101101101111100110000111110100111001011001001100111001011001001112222122121212212112222211222212112121122122112121111112121122112221111111111111111111111", "positions_angstrom": [[8.25, 4.763, 11.73], [0.858, 0.258, 6.742], [0.683, 7.931, 6.394], [0.767, 7.976, 8.025], [10.121, 3.025, 12.505], [5.648, 7.048, 6.649], [1.409, 3.101, 6.808], [0.395, 3.863, 14.948], [6.904, 7.275, 5.597], [2.046, 1.306, 12.025], [0.651, 8.107, 12.914], [8.52, 2.298, 8.27], [3.55, 3.203, 10.16], [5.319, 3.11, 12.169], [2.857, 6.079, 8.114], [1.106, 0.025, 12.43], [3.919, 6.927, 16.029], [4.682, 2.317, 10.97], [10.464, 9.278, 10.385], [2.432, 8.59, 9.604], [10.346, 3.455, 6.549], [1.143, 9.414, 5.86], [1.984, 2.452, 13.192], [10.514, 9.274, 12.04], [4.306, 6.373, 5.993], [8.108, 4.556, 7.048], [7.948, 8.412, 7.681], [8.141, 2.042, 5.797], [8.939, 9.523, 12.385], [7.358, 2.461, 9.551], [10.133, 6.427, 11.106], [2.387, 6.404, 10.833], [6.066, 8.049, 10.697], [8.178, 8.204, 6.061], [7.572, 8.859, 13.134], [1.36, 10.481, 8.265], [1.685, 6.778, 5.867], [1.395, 1.795, 10.648], [6.445, 9.263, 9.686], [4.032, 8.138, 17.232], [8.206, 0.493, 6.35], [6.148, 6.028, 7.797], [8.543, 3.207, 12.222], [6.993, 0.261, 7.445], [1.27, 5.068, 12.803], [1.044, 5.623, 11.293], [1.627, 2.932, 8.394], [8.802, 3.104, 6.873], [8.205, 2.281, 10.921], [5.395, 8.51, 7.378], [6.852, 3.969, 9.299], [7.766, 2.979, 13.602], [4.669, 7.342, 10.151], [9.749, 0.4, 6.865], [2.838, 5.842, 6.52], [1.951, 3.109, 9.908], [8.598, 6.018, 10.768], [7.266, 6.964, 10.881], [6.639, 9.308, 8.114], [1.596, 1.596, 6.174], [0.815, 3.6, 13.457], [2.412, 4.269, 6.235], [7.904, 7.412, 13.709], [5.869, 1.748, 9.9], [9.667, 7.594, 5.871], [8.064, 9.692, 5.356], [3.104, 7.102, 9.54], [0.899, 9.18, 9.116], [7.376, 5.182, 8.366], [8.611, 5.835, 9.163], [4.559, 0.529, 16.541], [1.014, 4.346, 10.326], [4.826, 6.404, 22.58], [4.496, 8.153, 24.391], [3.348, 9.904, 23.965], [7.305, 4.654, 24.345], [9.858, 8.231, 16.635], [9.749, 8.157, 24.388], [7.348, 9.907, 22.386], [7.409, 5.276, 16.006], [0.684, 1.154, 22.859], [6.13, 9.753, 18.648], [5.941, 4.653, 22.867], [0.851, 0.627, 17.408], [3.351, 2.903, 23.963], [2.053, 4.659, 24.341], [9.202, 9.652, 19.311], [7.354, 6.398, 22.384], [7.788, 0.72, 16.704], [10.324, 8.107, 18.531], [4.824, 2.904, 22.572], [4.822, 9.907, 22.581], [10.075, 6.407, 22.576], [2.051, 1.154, 24.331], [9.748, 4.659, 24.392], [2.215, 9.823, 20.262], [6.406, 8.084, 20.652], [8.604, 6.404, 23.968], [5.939, 1.156, 22.87], [9.746, 1.15, 24.387], [8.602, 2.905, 23.974], [1.723, 8.915, 18.473], [2.098, 2.908, 22.379], [4.841, 7.789, 19.118], [6.142, 4.62, 17.388], [7.354, 2.904, 22.387], [8.704, 4.562, 20.858], [10.074, 2.908, 22.583], [8.212, 1.437, 19.439], [10.198, 1.147, 18.929], [10.068, 9.904, 22.57], [7.307, 8.154, 24.337], [9.992, 4.828, 19.342], [2.098, 9.901, 22.378], [2.103, 6.404, 22.379], [7.215, 3.046, 20.233], [7.364, 6.149, 20.269], [4.493, 1.158, 24.391], [6.111, 1.198, 17.562], [3.35, 6.403, 23.966], [1.048, 4.797, 20.704], [7.343, 10.082, 20.188], [2.088, 6.557, 20.253], [3.514, 8.307, 20.534], [7.858, 4.331, 18.623], [3.277, 0.492, 19.091], [0.689, 4.658, 22.864], [5.7, 2.893, 18.745], [2.055, 8.156, 24.336], [6.271, 6.499, 18.527], [3.764, 6.051, 19.399], [8.602, 9.903, 23.967], [7.304, 1.158, 24.346], [2.767, 10.158, 17.092], [8.972, 6.767, 19.287], [4.495, 4.65, 24.386], [0.688, 8.158, 22.86], [5.936, 8.155, 22.867], [0.825, 8.173, 20.708], [4.496, 5.508, 16.58], [6.015, 4.654, 20.775], [6.179, 1.172, 20.8], [2.437, 6.902, 15.39], [10.431, 3.074, 18.582], [4.931, 7.421, 14.85], [6.167, 2.888, 16.235], [7.154, 8.236, 16.311], [2.197, 9.933, 15.27], [5.613, 1.402, 14.151], [6.128, 8.76, 12.161], [0.853, 6.268, 18.617], [7.214, 9.929, 14.251], [3.672, 1.064, 11.704], [0.824, 0.931, 20.561], [3.291, 3.027, 19.985], [10.114, 0.018, 15.231], [8.59, 3.25, 15.89], [3.171, 8.598, 13.363], [0.262, 6.588, 15.003], [6.226, 5.382, 13.676]]}, "run_times": ["melt and quench of 2 cells with the learned potential PET-MAD, 64 runs (160 atoms): 2,989 to 5,808 s each on 4 vCPUs (AMD EPYC, Intel Xeon).", "r²SCAN relaxation, 128 runs (160 atoms): 133 to 1,210 s each on 16 vCPUs (AMD EPYC, Intel Xeon).", "HSE06 single point, 4 runs (160 atoms): 426 to 1,100 s each on 16 vCPUs (AMD EPYC, Intel Xeon)."]}